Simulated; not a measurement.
{"formula": "BaMnO3", "space_group": "P6_3/mmc", "property": "the electronic and static permittivities, Born charges and optical vibrations at Γ", "method": {"name": "the dielectric response, starting from the crystal as relaxed in r²SCAN0", "program": "our DFT code", "run_in": "r²SCAN, with HSE06's ε∞", "as_run": ["A magnet's response isn't set up here in r²SCAN0, so the crystal was relaxed again in r²SCAN. Its cell is then 0.7% larger, and its gap on the k-mesh is 2.70 eV."], "in_general": "Perturbation theory gives the electronic permittivity and, except in most magnets, the Born charges. Where it can't take the ground state's functional, another stands in. Harmonic vibrations give the ions' part. Against measurements, r²SCAN's electronic permittivity was typically 5% off (HSE06's 2%), at worst 31% high or 66% low, and the top frequency 3%. Across 120 crystals, r²SCAN's static permittivity was typically 4% off below 20, and 21% above. Our DFT code gives the electrons' response and force constants. A repeat uses VASP. Our own scripts take slopes where runs give only forces or Berry phases, impose symmetry and sum rules, find the modes, and apply Gonze and Lee's formulas."}, "notes": ["A magnet's response isn't set up here in r²SCAN0, so the crystal was relaxed again in r²SCAN. Its cell is then 0.7% larger, and its gap on the k-mesh is 2.70 eV."], "caution": "Some of these results are doubtful; see the notes after them.", "values": {"electronic_permittivity": "4.54 (in HSE06, on the structure from r²SCAN)", "static_permittivity": null, "refractive_index": "2.13 (in HSE06, on the structure from r²SCAN)", "birefringence": "0.481 (in HSE06, on the structure from r²SCAN)", "lowest_optical_vibration_at_Γ_in_cm⁻¹": "32 (in r²SCAN)", "highest_vibration_at_Γ_without_the_longitudinal_shift_in_cm⁻¹": "676 (in r²SCAN)", "highest_vibration_at_Γ_with_the_longitudinal_shift_in_cm⁻¹": 695}, "structure": {"cell": {"a": 5.691, "c": 4.807}, "sites": [["Ba", "2c", "1/3", "2/3", 0.25], ["Mn", "2a", 0, 0, 0], ["O", "6h", 0.8531, 0.7062, 0.25]], "relaxed_in": "r²SCAN0", "starting_structure": "a calculated one from the Materials Project"}, "notes_on_the_results": {"notes": ["Our DFT code calculated the vibrations at Γ and the Born charges in r²SCAN, from the forces and the Berry phases with atoms moved, for the relaxed crystal, in its magnetic order and averaged over that order's domains. Perturbation theory here doesn't take that functional with spin, so the electronic permittivity is HSE06's, on the same structure. The field's k-mesh was a little too coarse. So the response is corrected by half of the change that PBEsol+U shows from that mesh to a converged one, since HSE06's electronic permittivity changed by about that share in our tests. Uncorrected, its mean is 4.52. In our tests HSE06's electronic permittivity was 5% below the measured one in MnO, and 7 to 25% below PBEsol+U's in four oxides.", "Electronic permittivity ε∞, with the ions held: 3.83 in the plane of a and b and 5.95 along c, with a mean of 4.54. Well below the gap and above the vibrations, the mean gives a refractive index of 2.130, and the birefringence is 0.481, with the higher index for a field along c.", "Born charges in e, as means over directions: Ba +3.00 (principal values +2.63, +3.18 and +3.18), Mn +3.44 (principal values +1.99, +1.99 and +6.35), O −2.15 (principal values −2.99, −2.19 and −1.26).", "The static permittivity is too unsure to count as a result. It rests on a polar vibration so soft, at 32 cm⁻¹, that a small error in the forces would change it by more than a fifth. As calculated, the static permittivity would be 12.6 in the plane of a and b and 115 along c, with a mean of 46.7. The polar vibrations' mean frequency, weighted by what each adds and taken over inverse squares, is only roughly 36 cm⁻¹.", "Optical vibrations at Γ, without the longitudinal shift, run from 32 to 676 cm⁻¹, and number 27. The lowest one's kinetic energy is 43% Ba, 29% Mn and 28% O, and the highest one's 100% O. With the field that a long polar wave brings, the highest frequency in any direction is 695 cm⁻¹, and that vibration's kinetic energy is 67% O and 32% Mn.", "For comparison, the crystal was relaxed again and calculated wholly in PBEsol, with a U of 3.9 eV on Mn. Its volume there is 1.2% smaller. That gives a mean electronic permittivity of 5.20 and no firm static one, with the lowest vibration at 30i cm⁻¹."], "on_the_method": {"caveats": ["The static permittivity is too unsure to count as a result. It rests on a polar vibration so soft, at 32 cm⁻¹, that a small error in the forces would change it by more than a fifth.", "Our DFT code calculated the vibrations at Γ and the Born charges in r²SCAN, from the forces and the Berry phases with atoms moved, for the relaxed crystal, in its magnetic order and averaged over that order's domains. Perturbation theory here doesn't take that functional with spin, so the electronic permittivity is HSE06's, on the same structure. The field's k-mesh was a little too coarse. So the response is corrected by half of the change that PBEsol+U shows from that mesh to a converged one, since HSE06's electronic permittivity changed by about that share in our tests. Uncorrected, its mean is 4.52. In our tests HSE06's electronic permittivity was 5% below the measured one in MnO, and 7 to 25% below PBEsol+U's in four oxides."]}}, "run_times": {"this_calculation": ["Our DFT code, r²SCAN single point (20 atoms, 36 k-points, spin-polarised): 10 s on 4 vCPUs (AMD EPYC).", "Our DFT code, r²SCAN single point (20 atoms, 144 k-points, spin-polarised): 7 s on 16 vCPUs (AMD EPYC).", "Our DFT code, r²SCAN relaxation (20 atoms, 36 k-points, spin-polarised, 5 steps): 7 s on 16 vCPUs (AMD EPYC).", "Our DFT code, r²SCAN single point with band energies, 2 runs (20 atoms, 144 k-points, spin-polarised): 10 s (bands at 8 k-points) and 17 s (bands at 72 k-points) on 16 vCPUs (AMD EPYC).", "Our DFT code, r²SCAN finite-difference Γ-point phonons with their ground state (20 atoms, 60 k-points, spin-polarised): 6.3 min on 16 vCPUs (AMD EPYC).", "Our DFT code, r²SCAN single point with Berry-phase polarisation, 13 runs (20 atoms, 90 k-points, spin-polarised): 51 s to 2.5 min each on 16 vCPUs, summing to 19 min.", "Our DFT code, HSE06 single point (20 atoms, 18 k-points, spin-polarised): 29 s on 16 vCPUs (AMD EPYC).", "Our DFT code, HSE06 DFPT permittivity and Born charges with their ground state (20 atoms, 18 k-points, spin-polarised): 8.7 min on 32 vCPUs (AMD EPYC).", "Our DFT code, PBEsol+U single point, 3 runs (20 atoms, spin-polarised): from 7 s (36 k-points) to 25 s (144 k-points) on 4 vCPUs, summing to 47 s.", "Our DFT code, PBEsol+U single point with band energies, 4 runs (20 atoms, 144 k-points, spin-polarised): from 11 s (bands at 4 k-points) to 17 s (bands at 72 k-points) on 16 vCPUs, summing to 52 s.", "Our DFT code, PBEsol+U DFPT permittivity and Born charges with their ground state, 2 runs (20 atoms, spin-polarised): 66 s (18 k-points) and 4.8 min (60 k-points, 240-point k-mesh for the field's response in a reduced basis) on 16 vCPUs.", "Our DFT code, PBEsol+U relaxation (20 atoms, 36 k-points, spin-polarised, 6 steps): 5 s on 16 vCPUs (AMD EPYC).", "Our DFT code, PBEsol+U DFPT Γ-point phonons, permittivity and Born charges with their ground state (20 atoms, 72 k-points, 192-point k-mesh for the field's response in a reduced basis, spin-polarised): 16 min on 16 vCPUs (AMD EPYC).", "Together these used 18 vCPU-hours."]}}